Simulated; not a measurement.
{"formula": "Ti2Pd2Pt5", "space_group": "C2/m", "property": "orbital make-up of the electronic states", "method": {"name": "r²SCAN, with Löwdin's projections of the states", "program": "our DFT code", "known_error": "In our tests on 61 crystals, our DFT code and VASP agreed within 0.05 eV on a centre and 1 point on a share nine times in ten, but another choice of orbitals often changes a share by 10 to 60% of itself, and typically moves a centre by 0.1 eV, or by 0.3 for an early metal's d and 0.7 for a metal's p."}, "notes": ["Our DFT code projects the states on free atoms' orbitals, made orthogonal by Löwdin's method, and our own script averages over energy, so counts and shares are approximate.", "A shell's centre is the mean energy of the middle 80% of its filled states, over all its element's atoms, and its marks are the means around their 10% and 90% points. Its count includes its share of the bonds, so a formally empty shell has one too.", "Energies are from the Fermi level, and states are counted down to −12 eV, or −17 for Ti 3d. A shell may have gaps between its marks, so its centre is a mean and needn't be a level. Weight in a distant band can pull a mark far out, and the centre too.", "Densities of states are of both spins, and are converged to about 5%, except beside narrow peaks and in dips. Those at the Fermi level are averaged over about 0.1 eV, so beside a steep edge they take in its tail.", "The rest of the states lies in shells that aren't named, such as most elements' outer s, or in no orbital, as between the atoms. Most metals' empty p shells aren't projected on, so their neighbours' counts and shares take in part of that weight.", "These states are calculated without spin–orbit coupling, which would split Pt 5d."], "structure": {"cell": {"a": 8.941, "b": 3.819, "c": 8.411, "beta": 108.91}, "sites": [["Ti", "4i", 0.003, 0, 0.3262], ["Pd", "4i", 0.3344, 0, 0.7788], ["Pt", "2a", 0, 0, 0], ["Pt", "4i", 0.3389, 0, 0.4458], ["Pt", "4i", 0.3407, 0, 0.1206]], "relaxed_in": "r²SCAN", "starting_structure": "a calculated one from the Alexandria database"}, "values": {"filled_shells": {"Ti 3d": {"electrons_per_atom": 2.7, "centre_eV": -2.6, "lower_mark_eV": -5.6, "upper_mark_eV": -0.5}, "Pd 4d": {"electrons_per_atom": 9.2, "centre_eV": -3.21, "lower_mark_eV": -5.6, "upper_mark_eV": -1.1}, "Pt 5d": {"electrons_per_atom": 9.0, "centre_eV": -3.48, "lower_mark_eV": -5.7, "upper_mark_eV": -1.0}}, "states_at_the_fermi_level_per_eV_per_atom": 0.6, "mean_states_per_eV_per_atom_in_ranges_from_the_fermi_level": {"−1.5 to 0 eV": 1.0, "−0.3 to 0 eV": 0.65, "0 to 0.3 eV": 0.55, "0 to 1.5 eV": 0.65}, "shares_at_the_fermi_level_percent": {"Pt 5d": 47, "Ti 3d": 23, "Pd 4d": 13, "the rest": 17}, "states_at_the_fermi_level_per_eV_per_atom_of_its_element": {"Ti 3d": 0.62, "Pd 4d": 0.35, "Pt 5d": 0.51}}, "ground_state": {"method": "r²SCAN", "program": "our DFT code", "energy_above_hull_meV_per_atom": 84, "magnetic_order": "none"}, "notes_on_the_results": {"notes": ["Within 1.5 eV of the Fermi level the density of states, per eV and atom and averaged over about 0.1 eV, is highest (1.31) at −1.15 eV. Within 1.5 eV of the Fermi level it is lowest (0.49) at +0.45 eV."]}, "run_times": {"this_property": ["Our DFT code, r²SCAN single point with density of states (9 atoms, 11×11×11 k-mesh, 20×20×20 k-mesh for the density of states): 3.3 min on 16 vCPUs (Intel Xeon)."]}}